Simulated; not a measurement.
{"formula": "HfZrO4", "space_group": "Cmmm", "property": "a dopant's or impurity's charge states, levels and formation energy", "of": {"defect": "interstitial B"}, "series": ["Guests between the atoms in HfZrO4 (Cmmm)", "B between the atoms in different crystals"], "results": {"r²SCAN": {"method": {"name": "r²SCAN supercell at one k-point, searched from several starting structures in PBEsol, corrected for its size, and set against HSE06's band edges, with the energies of the states that are stable or nearly so from a larger supercell of 144 atoms", "program": "VASP 6.6.1 for the supercells and the alignment of the band edges, and our DFT code for the host's permittivities, gap in HSE06 and competing phases, with our own scripts for the search, the relaxations and the size correction", "known_error": "As it's run here, against 10 measured levels of interstitials (all in Si or Ge), this method was 0.08 eV off on average, or 7% of the gap (18% at worst), where guessing mid-gap is 27% off. Any that it didn't find in the gap (2) count as at its edge. That passed our mark. The tests of the method as it's run here weren't blind: the calculation, and our rules for which values count, were refined after results on those cases had been seen, though nothing was fitted to them. Formation energies were checked only for 8 interstitial 3d metals in Si, and were 0.43 eV (16%) from measured ones on average, and mostly too low.", "formation_energies": "They are VASP's, all lowered by 0.16 eV, which is our DFT code's difference from it on single points at a charge of +3, each with its own elements. That is because VASP's PAW files here are lighter. At a charge of −5 the shifted energy still lies about 0.18 eV below our DFT code's."}, "values": {"host_band_gap_in_HSE06_eV": 5.3, "stable_charges": [3, -3, -4, -5], "further_charges_may_be_stable": true, "transition_levels": [{"charges": "+3/-3", "above_valence_band_eV": 4.46, "below_conduction_band_eV": 0.83}, {"charges": "-3/-4", "above_valence_band_eV": 4.81, "below_conduction_band_eV": 0.49}, {"charges": "-4/-5", "above_valence_band_eV": 4.89, "below_conduction_band_eV": 0.41}], "formation_energy_with_fermi_level_at_valence_band_top_eV": {"+3": -9.23, "+1": 0.23, "0": 4.9, "-1": 9.16, "-2": 13.17, "-3": 17.56, "-4": 22.38, "-5": 27.27}, "formation_energy_with_fermi_level_in_mid_gap_eV": -1.28, "growth_for_these_energies": {"favours_the_defect": "most", "chemical_potentials_from_elements_at_0_K_eV": {"B": -0.18}, "in_equilibrium_with": ["the phases into which the crystal would decompose, in its place", "solid B₆O from the Materials Project", "solid ZrB₂ from the Materials Project", "solid ZrO₂ from the Materials Project"]}, "unpaired_electrons": {"+3": 0, "-3": 0, "-4": 1, "-5": 0}, "capture_of_a_carrier": {"charge_before": -3, "captures": "hole", "zero_phonon_line_eV": 4.39, "relaxation_energy_eV": 0.95, "mean_phonon_energy_meV": 59, "huang_rhys_factor": 16.0, "classical_barrier_to_nonradiative_capture_eV": 3.13, "emission_peak_if_radiative_eV": 3.45, "emission_width_at_300_K_eV": 0.62}}, "bader_charges": {"method": "Bader's partition of r²SCAN's density in our DFT code, on VASP's structures and spins, in units of e. They are usually much smaller than formal charges.", "by_the_cell's_charge": {"+3": {"guest": 2.41, "nearest_neighbours": [{"element": "O", "count": 4, "mean_charge": -1.52, "in_the_perfect_crystal": -1.37}]}, "−3": {"guest": -0.75, "nearest_neighbours": [{"element": "O", "count": 1, "mean_charge": -1.42, "in_the_perfect_crystal": -1.36}]}, "−4": {"guest": -0.93, "nearest_neighbours": [{"element": "O", "count": 1, "mean_charge": -1.48, "in_the_perfect_crystal": -1.36}]}, "−5": {"guest": -1.02, "nearest_neighbours": [{"element": "O", "count": 1, "mean_charge": -1.49, "in_the_perfect_crystal": -1.36}]}}}, "second_code": {"method": "Our DFT code repeated the stable states in r²SCAN as single points on VASP's structures and spins, with its own PAW files and its own energies of the elements. It then searched each for a lower electronic state, with the spin free and the atoms held. The structures, the band edges, any change in a larger supercell and any hydrogen-like estimate are taken from the first calculation, so those aren't checked.", "levels_above_valence_band": {"(+3/−3)": {"VASP_eV": 4.46, "dft_eV": 4.49, "difference_as_percent_of_the_gap": 0.5}, "(−3/−4)": {"VASP_eV": 4.81, "dft_eV": 4.84, "difference_as_percent_of_the_gap": 0.5}, "(−4/−5)": {"VASP_eV": 4.89, "dft_eV": 4.9, "difference_as_percent_of_the_gap": 0.1}}, "formation_energy_from_the_elements_in_mid_gap": {"dft_eV": -1.46, "difference_as_percent": -12.4}, "search_by_charge": {"+3": "It found no state more than 0.05 eV lower.", "−3": "It found no state more than 0.05 eV lower.", "−4": "It found no state more than 0.05 eV lower.", "−5": "It found no state more than 0.05 eV lower."}}, "g0w0": {"method": "Our DFT code ran G₀W₀ from r²SCAN, without spin–orbit coupling, on the host's own cell, with a k-mesh of 5×3×3, and on the defect's closed shells, with the supercell's 72 sites and one k-point. A closed shell's quasiparticle gives the level with the atoms held, and our own code corrects that for the cell's size, taking its charge as a point. VASP's energy of the relaxation that follows is added where an electron leaves, and subtracted where one arrives. A level that takes several electrons at once is the mean of its steps. These levels weren't converged in the cell's size or checked against measurements, and a d or f level can depend strongly on the functional from which G₀W₀ starts.", "host's_gap_eV": 5.73, "levels": {"(−3/−4)": {"r²SCAN's_level_as_percent_of_HSE06's_gap": 91, "no_value_in_G₀W₀": "Some of the charge went to a band."}, "(−4/−5)": {"r²SCAN's_level_as_percent_of_HSE06's_gap": 92, "G₀W₀'s_level_above_its_valence_band_eV": 5.12, "as_percent_of_its_gap": 89, "steps": [{"from_charge": -5, "to_charge": -4, "G₀W₀'s_level_with_the_atoms_held_eV": 4.5, "r²SCAN's_relaxation_energy_eV": 0.62, "change_in_a_larger_supercell_eV": 0.01}]}}}}, "HSE06": {"method": {"name": "HSE06 supercell at one k-point, with the atoms relaxed from where r²SCAN left them after a search in PBEsol, and corrected for its size, with r²SCAN's changes of energy in a larger supercell of 144 atoms", "program": "Our DFT code, after the semilocal runs in VASP 6.6.1, with our own scripts for the search, the relaxations and the size correction", "known_error": "As it's run here, against 9 measured levels of interstitials (all in Si or Ge), this method was 0.13 eV off on average, or 12% of the gap (28% at worst), where guessing mid-gap is 26% off. Any that it didn't find in the gap (2) count as at its edge. That missed our pass mark, since it lacked over a fifth of the levels. It gave no value for 1 more. The tests of the method as it's run here weren't blind: the calculation, and our rules for which values count, were refined after results on those cases had been seen, though nothing was fitted to them."}, "values": {"host_band_gap_eV": 5.36, "stable_charges": [3, -3, -5], "further_charges_may_be_stable": true, "transition_levels": [{"charges": "+3/-3", "above_valence_band_eV": 4.62, "below_conduction_band_eV": 0.73}, {"charges": "-3/-5", "above_valence_band_eV": 5.02, "below_conduction_band_eV": 0.34}]}}, "DD-RSH-CAM": {"method": {"name": "DD-RSH-CAM supercell at one k-point, with the atoms relaxed from where r²SCAN left them after a search in PBEsol, and corrected for its size, with r²SCAN's changes of energy in a larger supercell of 144 atoms", "program": "Our DFT code, after the semilocal runs in VASP 6.6.1, with our own scripts for the search, the relaxations and the size correction", "known_error": "As it's run here, against 9 measured levels of interstitials (all in Si or Ge), this method was 0.23 eV off on average, or 20% of the gap (54% at worst), and mostly too high, where guessing mid-gap is 26% off. Any that it didn't find in the gap (2) count as at its edge. That missed our pass mark, since it lacked over a fifth of the levels. It gave no value for 1 more. The tests of the method as it's run here weren't blind: the calculation, and our rules for which values count, were refined after results on those cases had been seen, though nothing was fitted to them."}, "values": {"host_band_gap_eV": 6.52, "stable_charges": [3, -3, -4, -5], "further_charges_may_be_stable": true, "transition_levels": [{"charges": "+3/-3", "above_valence_band_eV": 5.46, "below_conduction_band_eV": 1.07}, {"charges": "-3/-4", "above_valence_band_eV": 5.88, "below_conduction_band_eV": 0.64}, {"charges": "-4/-5", "above_valence_band_eV": 5.92, "below_conduction_band_eV": 0.6}]}}}, "formation_energy_from_the_elements_in_mid_gap": {"about": "The guest comes from its element at 0 K, and any atom that it replaces returns to its own, so no compound limits their chemical potentials. The Fermi level is in the middle of HSE06's gap, and each method has its own lowest charge there. The elements have r²SCAN's structures and magnetic orders in each method, but for weak moments and moves worth under 0.05 eV, and any change that r²SCAN found in a larger supercell is added in each. Unless it's noted otherwise, the r²SCAN and rev-vdW-DF2 values are VASP's, shifted by our DFT code's difference from it on single points in r²SCAN. The HSE06 value comes from the same code and supercells as its levels, with no dispersion forces. The rev-vdW-DF2 value comes from single points in VASP on r²SCAN's structures and spins, at each charge within 0.5 eV of the lowest in r²SCAN. HSE06's and rev-vdW-DF2's formation energies haven't been checked against measurements.", "r²SCAN": {"program": "VASP, shifted towards our DFT code", "charge": 3, "energy_eV": -1.46}, "HSE06": {"program": "our DFT code", "charge": 3, "energy_eV": -1.73, "by_charge_with_fermi_level_at_valence_band_top_eV": {"+3": -9.77, "−3": 17.97, "−5": 28.01}}, "rev-vdW-DF2": {"program": "VASP, shifted towards our DFT code", "charge": 3, "energy_eV": -1.25}, "agreement": {"on_the_sign": "they agree", "spread_eV": 0.48, "spread_as_percent_of_the_mean_size": 32}}, "explaining_quantities": {"about": "These are for the first supercell, and the charges that came out stable, except those whose energy is only an estimate. Each functional relaxes from the last one's structure, and stops once it's predicted to gain under 8 meV more (16 in r²SCAN, after its first step), so distances may be a few hundredths of an Å off its own minimum, or still the last one's. One k-point can split bonds that should be equal, by as much as 6% for a soft centre in a narrow gap, and so a splitting of that size doesn't show a real distortion. A guest's move off its site may be false too. Orbitals are Kohn–Sham ones at the supercell's one k-point, which misses the band edges, and count from that functional's own valence-band top with no correction for the cell's charge, so they aren't transition levels. The nearest atoms needn't all be bonded.", "host_band_edges_on_r²SCAN's_structure_with_the_mean_potentials_aligned": {"r²SCAN": {"valence_band_top_eV": 0.0, "conduction_band_bottom_eV": 4.17}, "HSE06": {"valence_band_top_eV": -0.7, "conduction_band_bottom_eV": 4.59}}, "host_static_permittivity_in_r²SCAN_principal_values": [27.3, 30.3, 32.2], "r²SCAN": {"moments_and_shares": "within VASP's atomic spheres", "by_charge": {"+3": {"no_atom_moved_in_this_functional": true, "nearest_atoms_Å": {"O": [1.5, 1.51, 1.51, 1.51]}, "largest_move_of_a_host_atom_Å": 0.45, "the_cell's_moment_μB": 0, "highest_filled_orbital": {"eV": -0.24, "percent_on_the_guest": 0}, "lowest_empty_orbital": {"eV": 4.36, "percent_on_the_guest": 0}}, "-3": {"nearest_atoms_Å": {"O": [1.57], "Hf": [2.22], "Zr": [2.24, 2.25]}, "largest_move_of_a_host_atom_Å": 0.62, "the_cell's_moment_μB": 0, "highest_filled_orbital": {"eV": 2.84, "percent_on_the_guest": 27}, "lowest_empty_orbital": {"eV": 4.32, "percent_on_the_guest": 0}}, "-4": {"nearest_atoms_Å": {"O": [1.57], "Hf": [2.34, 2.37], "Zr": [2.44]}, "largest_move_of_a_host_atom_Å": 0.59, "the_cell's_moment_μB": 1, "moment_on_the_guest_μB": -0.03, "highest_filled_orbital": {"eV": 3.27, "percent_on_the_guest": 1}, "lowest_empty_orbital": {"eV": 3.9, "percent_on_the_guest": 0}}, "-5": {"nearest_atoms_Å": {"O": [1.58], "Hf": [2.29, 2.38], "Zr": [2.45]}, "largest_move_of_a_host_atom_Å": 0.63, "the_cell's_moment_μB": 0, "highest_filled_orbital": {"eV": 3.46, "percent_on_the_guest": 1}, "lowest_empty_orbital": {"eV": 4.38, "percent_on_the_guest": 0}}}}, "HSE06": {"moments_and_shares": "Hirshfeld's and Voronoi's, in our DFT code", "by_charge": {"+3": {"nearest_atoms_Å": {"O": [1.5, 1.5, 1.51, 1.51]}, "largest_move_of_a_host_atom_Å": 0.46, "the_cell's_moment_μB": 0, "highest_filled_orbital": {"eV": -0.23, "percent_on_the_guest": 0}, "lowest_empty_orbital": {"eV": 5.58, "percent_on_the_guest": 0}}, "-3": {"nearest_atoms_Å": {"O": [1.56], "Hf": [2.23], "Zr": [2.24, 2.24]}, "largest_move_of_a_host_atom_Å": 0.61, "the_cell's_moment_μB": 0, "highest_filled_orbital": {"eV": 3.3, "percent_on_the_guest": 39}, "lowest_empty_orbital": {"eV": 5.49, "percent_on_the_guest": 1}}, "-5": {"nearest_atoms_Å": {"O": [1.58], "Hf": [2.29, 2.39], "Zr": [2.43]}, "largest_move_of_a_host_atom_Å": 0.63, "the_cell's_moment_μB": 0, "highest_filled_orbital": {"eV": 4.08, "percent_on_the_guest": 6}, "lowest_empty_orbital": {"eV": 5.53, "percent_on_the_guest": 3}}}}, "DD-RSH-CAM": {"moments_and_shares": "Hirshfeld's and Voronoi's, in our DFT code", "by_charge": {"+3": {"nearest_atoms_Å": {"O": [1.49, 1.49, 1.5, 1.5]}, "largest_move_of_a_host_atom_Å": 0.47, "the_cell's_moment_μB": 0, "highest_filled_orbital": {"eV": -0.24, "percent_on_the_guest": 0}, "lowest_empty_orbital": {"eV": 6.73, "percent_on_the_guest": 0}}, "-3": {"nearest_atoms_Å": {"O": [1.55], "Hf": [2.23], "Zr": [2.24, 2.24]}, "largest_move_of_a_host_atom_Å": 0.6, "the_cell's_moment_μB": 0, "highest_filled_orbital": {"eV": 3.75, "percent_on_the_guest": 40}, "lowest_empty_orbital": {"eV": 6.65, "percent_on_the_guest": 1}}, "-4": {"nearest_atoms_Å": {"O": [1.56], "Hf": [2.34, 2.37], "Zr": [2.41]}, "largest_move_of_a_host_atom_Å": 0.57, "the_cell's_moment_μB": 1, "moment_on_the_guest_μB": 0.0, "highest_filled_orbital": {"eV": 4.28, "percent_on_the_guest": 5}, "lowest_empty_orbital": {"eV": 6.13, "percent_on_the_guest": 5}}, "-5": {"nearest_atoms_Å": {"O": [1.56], "Hf": [2.29, 2.39], "Zr": [2.42]}, "largest_move_of_a_host_atom_Å": 0.61, "the_cell's_moment_μB": 0, "highest_filled_orbital": {"eV": 4.6, "percent_on_the_guest": 6}, "lowest_empty_orbital": {"eV": 6.7, "percent_on_the_guest": 3}}}}}, "structure": {"host": {"relaxed_in": "r²SCAN", "relaxed_by": "our DFT code", "cell": {"a": 6.855, "b": 6.871, "c": 3.238}, "sites": [["Hf", "2a", 0, 0, 0], ["Zr", "2c", 0.5, 0, 0.5], ["O", "4g", 0.3043, 0, 0], ["O", "4j", 0, 0.1935, 0.5]], "starting_structure": "a calculated one from the Materials Project"}, "defect_in_r²SCAN": {"supercell_vectors_Å": [[6.855, -6.871, 0.0], [-6.855, -6.871, 0.0], [0.0, 0.0, -9.715]], "the_16_nearest_atoms_from_the_guest_by_charge_Å": {"+3": [["O", -1.28, -0.32, -0.73], ["O", 1.28, 0.31, -0.72], ["O", -0.3, 1.28, 0.74], ["O", 0.3, -1.28, 0.75], ["Hf", -1.82, -1.84, 0.91], ["Hf", 1.83, 1.84, 0.91], ["Zr", -1.87, 1.85, -0.88], ["Zr", 1.88, -1.85, -0.88], ["O", 0.43, -1.79, -2.42], ["O", -0.42, 1.79, -2.42], ["O", -1.77, -0.44, 2.46], ["O", 1.78, 0.44, 2.46], ["Hf", -1.64, -1.77, -2.44], ["Hf", 1.65, 1.77, -2.44], ["Zr", -1.76, 1.66, 2.46], ["Zr", 1.77, -1.66, 2.47]], "-3": [["O", 0.04, 1.57, -0.01], ["Hf", -2.02, 0.92, -0.01], ["Zr", 1.31, 0.9, 1.58], ["Zr", 1.31, 0.9, -1.59], ["Hf", 1.25, -2.07, -0.01], ["O", -0.77, -2.61, -0.01], ["O", 1.76, -1.19, 1.8], ["O", 1.75, -1.19, -1.82], ["O", -2.34, -0.4, -1.72], ["O", -2.35, -0.4, 1.7], ["O", 2.75, 1.04, -0.01], ["O", -0.03, 0.91, 3.24], ["O", -0.04, 0.91, -3.25], ["O", -2.09, 2.26, 1.63], ["O", -2.09, 2.27, -1.64], ["Zr", -2.1, -2.45, 1.61]], "-4": [["O", 0.06, 1.57, 0.0], ["Hf", 1.46, -1.82, 0.0], ["Hf", -2.02, 1.25, 0.0], ["Zr", 1.45, 1.14, -1.59], ["Zr", 1.46, 1.14, 1.59], ["O", -0.45, -2.61, 0.0], ["O", 2.07, -0.83, 1.8], ["O", 2.07, -0.83, -1.8], ["Zr", -1.68, -1.82, 1.5], ["Zr", -1.68, -1.82, -1.51], ["O", -2.29, 0.14, -1.78], ["O", -2.29, 0.14, 1.78], ["O", 2.86, 1.41, 0.0], ["O", 0.12, 1.28, 3.22], ["O", 0.12, 1.28, -3.22], ["O", -1.92, 2.72, -1.6]], "-5": [["O", 0.06, 1.58, 0.0], ["Hf", 1.48, -1.75, 0.0], ["Hf", -2.0, 1.3, 0.0], ["Zr", 1.49, 1.16, 1.55], ["Zr", 1.49, 1.16, -1.56], ["O", -0.41, -2.59, 0.0], ["Zr", -1.62, -1.72, -1.48], ["Zr", -1.62, -1.72, 1.47], ["O", -2.26, 0.22, -1.79], ["O", -2.26, 0.22, 1.79], ["O", 2.15, -0.76, 1.81], ["O", 2.15, -0.76, -1.81], ["O", 2.92, 1.53, 0.0], ["O", 0.15, 1.34, 3.23], ["O", 0.15, 1.34, -3.23], ["O", -1.89, 2.79, -1.6]]}}}, "notes": {"on all the methods": ["Charges from +3 to −5 were calculated, in a supercell of 72 atoms whose images lie 9.7 Å apart. There, at one mean-value k-point, away from Γ, VASP relaxed 146 defect structures with PBEsol, and then, with r²SCAN, the best at each charge that the defect held. A relaxation stops, often at its first step in the second functional, once it is predicted to gain under 4 meV more in the first or 8 meV in the second (16 after its first step), and that gain is counted. One that runs out of steps may have up to 50 meV left. The size correction (after Kumagai and Oba) uses a static permittivity of 27 to 32 by axis. Of the structures in PBEsol, 72 began from random places, at charges of +3, +1, −2, −3, −4 and −5, and six of these came to no usable end. Where PBEsol left other forms near the best there, the lowest few were relaxed in r²SCAN too. Last, 17 in PBEsol began from the best structure of a nearby charge. That stage found no clearly lower state that is counted. Since the first supercell's size can decide between close structures, five more of them, at charges of −3 and −5, were relaxed in r²SCAN in a larger one too. For the charge −3 such a structure lies 0.11 eV (2% of HSE06's gap) below the earlier choice there, and 0.05 eV below it in the first supercell. It takes that one's place in both cells. A structure that was replaced didn't go on to the hybrids, in which it could be the lower.", "Only its likeliest places and some random ones were calculated, so a lower one may have been missed.", "A guest that takes a host atom's site, and leaves that atom between the others, can count as this defect too, but the search often misses such forms. The values aren't compared with those of the two as separate defects, which may cost less.", "Only the nearest neighbours are listed, so longer bonds may be left out.", "Every value leaves out spin–orbit coupling, which in r²SCAN hardly changes the host's gap.", "The host was relaxed with its symmetry kept. On a coarser k-mesh that both codes took, VASP's gap with the supercell's PAW files differs from our DFT code's in HSE06 by −0.014 eV (−0.3%), and in DD-RSH-CAM by −0.007 eV (−0.1%).", "DD-RSH-CAM's share of exact exchange comes from the electronic permittivity in r²SCAN, and wasn't made self-consistent. Fitted to the screening in the random-phase approximation on r²SCAN's bands, its inverse range is 1.44 Å⁻¹.", "The search can still miss a lower structure. In 91 settled defects of a random sample, twelve further random starting structures at each charge that they held lowered the least energy at some Fermi level by over 0.1 eV in 11, in r²SCAN's first supercell. The median of those falls was 0.4 eV (17% of the gap), and the largest 1.9 eV. Counting unstable charges too, 27 of 424 states fell by over 0.1 eV. This record's values include no such further random structures.", "To scale any error here, 0.1 eV is 1.9% of this crystal's gap in HSE06. The tests and other runs of ours that the methods' notes cite mostly used earlier builds of the programs."], "on r²SCAN": ["Aligned by the mean electrostatic potential, HSE06's valence-band top lies 0.70 eV below r²SCAN's, and its conduction-band bottom 0.42 eV above r²SCAN's, whose gap is 4.17 eV with the supercell's settings. Unless it is said below, a deep level stays put while those edges move, so its depth changes by that edge's shift.", "With r²SCAN, VASP also relaxed the states that are stable or nearly so in a larger supercell, of 144 atoms whose images lie 13.7 Å apart, and corrected them likewise. That changed their energies by −0.02 eV at +3, −0.12 eV at +2, +0.03 eV at +2 with the electron trapped, +0.06 eV at +1, −0.02 eV at 0, −0.05 eV at −1, +0.02 eV at −2, +0.11 eV at −3, +0.28 eV at −4 and +0.29 eV at −5. The results include those changes, while the structures and the relaxation that follows a capture are the first cell's. Any other charge takes the change of the nearest one that was repeated without a trapped carrier, or of that one's earlier structure where the larger cell chose another. Counting from the valence-band top, and with the structures that the larger cell chose, the first cell alone gave (+3/−3) at 4.44 eV; (−3/−4) at 4.64 eV; (−4/−5) at 4.88 eV. A still larger cell might move (−3/−4) by up to as much again, either way.", "The level (+3/−3) takes more than one electron at once (negative U), and there the charge +2 lies 0.05 eV higher with its electron self-trapped (and its self-interaction taken out), +1 lies 0.53 eV higher, 0 lies 0.74 eV higher, −1 lies 0.53 eV higher and −2 lies 0.07 eV higher.", "At a charge of +3, it has 4 O at 1.51 Å. At a charge of −3, it has 1 O at 1.57 Å. At a charge of −4, with one unpaired electron and 59% of the atoms' spin on two Zr, it has 1 O at 1.57 Å. At a charge of −5, it has 1 O at 1.58 Å.", "At a charge of −1 it or the atoms near it can rearrange, but the best such structure that was found misses being stable by 0.53 eV where it comes nearest: it has 2 O at 1.50 to 1.55 Å, and one O atom has moved 1.0 Å away from it.", "These energies put the crystal 53 meV per atom above its competing phases of other formulas, so it is taken as level with them, which narrows the chemical potentials' range or fixes them. From its element at 0 K, whatever else that would form, it costs 0.18 eV less.", "At a charge of −3 the defect can capture a hole from the valence-band top, which frees 4.39 eV. The atoms then move, by 2.3 amu^½ Å in mass-weighted distance, and give 0.95 eV to phonons, so the emission peaks at 3.45 eV. Of that relaxation, 0.38 eV is the correction for the cell's size, mostly for the ions' polarisation beyond it. The motion and its forces are only those within the cell. By the forces that set off that motion, the phonons' mean energy is 59 meV, and so the Huang–Rhys factor is 16. That makes the band 0.56 eV wide at half its height in the cold, and 0.62 eV at 300 K. The two states' parabolas cross 3.1 eV up, which is the classical barrier to capture without light. Any error in HSE06's gap passes into these energies. This capture is at the level (−2/−3), 4.39 eV above the valence-band top and 0.90 eV below the conduction-band bottom. That isn't among the levels above, since the state at a charge of −2 misses being stable by 0.07 eV where it comes nearest. In that state, with one unpaired electron and 71% of the atoms' spin on one B and two Zr, it has 1 O at 1.47 Å. Stiff modes rule the phonons' mean energy, so the Huang–Rhys factor is a lower bound. The hole is taken from its band's edge, though by this method it first traps itself in this crystal, by 0.34 eV, which would lower the zero-phonon line by as much. In our tests of an earlier version of this method in GaN, emission peaks were 0.15 to 0.9 eV too low, or 4 to 26% of its gap.", "At a charge of −5 the correction for the cell's size is 0.8 eV. It takes the charge as a point, and hasn't been tested here at so high a charge, so what rests on that state is less sure than usual. The search stops at a charge of −5, though the defect may have room for more electrons. So a level may be missing, and the formation energy too high where the Fermi level is high.", "With the Fermi level at the valence-band top, the formation energy is −4.71 eV at a charge of +2. By these runs that charge is never stable.", "O₂ is taken as no richer than at 1000 K and 1 bar, and all else is at 0 K. With the Fermi level less than 3.08 eV above the valence-band top its energy is below zero, so it would form until it had pushed the Fermi level back. No growth is in equilibrium with so unstable a crystal. ", "The level (−4/−5) lies inside r²SCAN's own conduction band, and would leave the gap if it moved with that edge to HSE06's. By this method, the last electron at a charge of −4 and −5 is bound hardly more deeply, if at all, than one that traps itself in the perfect crystal, which gains 0.37 eV with its self-interaction avoided. So it may belong or pass to the host, and those charges may not be stable. The charge −4 is stable by only 0.04 eV, which is within this method's error, so it may not be stable at all. HSE06 often makes so wide a gap too narrow, by a few tenths of an eV or, in the widest, by over 2 eV, so levels may lie further from one edge or both than is given, and one just inside the true gap may be missed. The edges' error also passes into the formation energies of charged states, and of those with a shallow or localised carrier.", "The chemical potentials rest on energies at 0 K in r²SCAN, by our DFT code, of the elements, the host and any competing phases, each relaxed within its symmetry and searched for lower magnetic states in small cells. Those phases were picked from lists of known and predicted crystals by earlier calculations and learned potentials' estimates, so one may have been missed. Unmeasured cells that seem to be only the host with a little of the guest weren't counted.", "Between the charges −4 and −5 this B's Bader charge changes by only 0.09 e, so the carriers that make that difference probably lie mostly on the host's atoms."], "on HSE06": ["Our DFT code then relaxed the perfect cell and ten of the defect's structures in HSE06, on the same lattice. The perfect cell's atoms moved by up to 0.01 Å, which gained 0.09 eV, and the defect's structures were given the same moves beforehand. The valence-band top and the gap of 5.36 eV are HSE06's by our DFT code for the crystal's own cell, whose atoms were relaxed likewise, but on a k-mesh and with its symmetry kept. That widened the gap by 0.06 eV.", "At each structure's end our DFT code searched for a lower electronic state, with the net spin free. The atoms were held in that search, so it can miss a state that is lower only once they have moved. For the states that count it found none more than 0.03 eV lower.", "With r²SCAN, VASP also relaxed the states that are stable or nearly so in a larger supercell, of 144 atoms whose images lie 13.7 Å apart, and corrected them likewise. That changed their energies by −0.02 eV at +3, +0.03 eV at +2, +0.06 eV at +1, −0.02 eV at 0, −0.05 eV at −1, +0.02 eV at −2, +0.11 eV at −3, +0.28 eV at −4 and +0.29 eV at −5. HSE06 wasn't run in that cell, and its energies at those charges are given the same changes. A still larger cell might move a level by up to as much again, either way. Any other charge takes the change of the nearest one that was repeated without a trapped carrier, or of that one's earlier structure where the larger cell chose another. Where its own electron is spread and not trapped, that state takes the change of the one without it.", "As the Fermi level rises through the gap, the defect's charge goes from +3 to −3, then −5. (+3/−3) lies 4.62 eV above the valence-band top and 0.73 eV below the conduction-band bottom. It takes more than one electron at once (negative U), and there the charge +2 lies 0.36 eV higher, +1 lies 0.56 eV higher, 0 lies 0.86 eV higher, −1 lies 0.63 eV higher and −2 lies 0.20 eV higher. (−3/−5) lies 5.02 eV above the valence-band top and 0.34 eV below the conduction-band bottom. It takes more than one electron at once, but there the charge −4 lies 0.00 eV higher, so near that a negative U isn't shown.", "Counting from the valence-band top, the study from r²SCAN's energies, in HSE06's gap of 5.30 eV on r²SCAN's structure, has (+3/−3) at 4.47 eV; (−3/−4) at 4.81 eV; (−4/−5) at 4.89 eV.", "At a charge of +3, it has 4 O at 1.50 Å. At a charge of −3, it has 1 O at 1.56 Å. At a charge of −5, it has 1 O at 1.58 Å.", "At a charge of +1 it can rearrange, but the best such structure that was found misses being stable by 0.56 eV where it comes nearest: it has 3 O at 1.45 to 1.50 Å.", "The defect's own relaxation in HSE06 gained 0.01 eV at +3, 0.02 eV at +2, 0.02 eV at +1, 0.01 eV at 0, 0.01 eV at −1, 0.01 eV at −2, 0.01 eV at −3, 0.01 eV at −4 and 0.02 eV at −5.", "The following capture's numbers are only for information, and aren't settled, since one of its two states isn't counted as stable. At a charge of −3 the defect can capture a hole from the valence-band top, which frees 4.42 eV. The atoms then move, by 2.3 amu^½ Å in mass-weighted distance, and give 0.95 eV to phonons, so the emission peaks at 3.47 eV. Of that relaxation, 0.37 eV is the correction for the cell's size, mostly for the ions' polarisation beyond it. The motion and its forces are only those within the cell. By the forces that set off that motion, the phonons' mean energy is 61 meV, and so the Huang–Rhys factor is 16. That makes the band 0.57 eV wide at half its height in the cold, and 0.62 eV at 300 K. The two states' parabolas cross 3.2 eV up, which is the classical barrier to capture without light. Any error in HSE06's gap passes into these energies. This capture is at the level (−2/−3), 4.42 eV above the valence-band top and 0.94 eV below the conduction-band bottom. That isn't among the levels above, since the state at a charge of −2 misses being stable by 0.20 eV where it comes nearest. In that state, with one unpaired electron and 71% of the atoms' spin on one B and two Zr, it has 1 O at 1.47 Å.", "At a charge of −5 the correction for the cell's size is 1.1 eV. It takes the charge as a point, and hasn't been tested here at so high a charge, so what rests on that state is less sure than usual. The search stops at a charge of −5, though the defect may have room for more electrons. So a level may be missing where the Fermi level is high.", "In the study in r²SCAN, the last electron at a charge of −5 is bound hardly more deeply, if at all, than one that traps itself in the perfect crystal, which gains 0.37 eV with its self-interaction avoided. So it may belong or pass to the host, and that charge may not be stable. HSE06 often makes so wide a gap too narrow, by a few tenths of an eV or, in the widest, by over 2 eV, so levels may lie further from one edge or both than is given, and one just inside the true gap may be missed."], "on DD-RSH-CAM": ["Our DFT code then relaxed the perfect cell and ten of the defect's structures in DD-RSH-CAM, on the same lattice. The perfect cell's atoms moved by up to 0.02 Å, which gained 0.13 eV, and the defect's structures were given the same moves beforehand. The valence-band top and the gap of 6.52 eV are DD-RSH-CAM's by our DFT code for the crystal's own cell, whose atoms were relaxed likewise, but on a k-mesh and with its symmetry kept. That widened the gap by 0.09 eV. DD-RSH-CAM's share of exact exchange falls from 100% at short range to 22% at long range, which is the inverse of the crystal's electronic permittivity, and is half way between at 0.3 Å. Where a band edge is made of d levels whose shell isn't full, DD-RSH-CAM's gap can be far too wide: by 1 to 3 eV in the monoxides from MnO to NiO (Liu et al., 2020, J. Phys.: Condens. Matter 32, 015502). In our tests it is 0.7 eV too wide in TiO₂, whose shell is empty, and in LiCoO₂, whose cobalt has no moment, it is 6.5 eV where HSE06 gives 4.2.", "At each structure's end our DFT code searched for a lower electronic state, with the net spin free. The atoms were held in that search, so it can miss a state that is lower only once they have moved. For the states that count it found none more than 0.03 eV lower.", "With r²SCAN, VASP also relaxed the states that are stable or nearly so in a larger supercell, of 144 atoms whose images lie 13.7 Å apart, and corrected them likewise. That changed their energies by −0.02 eV at +3, +0.03 eV at +2, +0.06 eV at +1, −0.02 eV at 0, −0.05 eV at −1, +0.02 eV at −2, +0.11 eV at −3, +0.28 eV at −4 and +0.29 eV at −5. DD-RSH-CAM wasn't run in that cell, and its energies at those charges are given the same changes. A still larger cell might move a level by up to as much again, either way. Any other charge takes the change of the nearest one that was repeated without a trapped carrier, or of that one's earlier structure where the larger cell chose another. Where its own electron is spread and not trapped, that state takes the change of the one without it.", "As the Fermi level rises through the gap, the defect's charge goes from +3 to −3, then −4, then −5. (+3/−3) lies 5.46 eV above the valence-band top and 1.07 eV below the conduction-band bottom. It takes more than one electron at once (negative U), and there the charge +2 lies 0.27 eV higher, +1 lies 0.53 eV higher, 0 lies 0.91 eV higher, −1 lies 0.72 eV higher and −2 lies 0.17 eV higher. (−3/−4) lies 5.88 eV above the valence-band top and 0.64 eV below the conduction-band bottom. (−4/−5) lies 5.92 eV above the valence-band top and 0.60 eV below the conduction-band bottom.", "Counting from the valence-band top, the study from r²SCAN's energies, in HSE06's gap of 5.3 eV, has (+3/−3) at 4.47 eV; (−3/−4) at 4.81 eV; (−4/−5) at 4.89 eV. That puts (+3/−3) 0.83 eV, (−3/−4) 0.49 eV and (−4/−5) 0.41 eV below HSE06's conduction-band bottom.", "At a charge of +3, it has 4 O at 1.49 Å. At a charge of −3, it has 1 O at 1.55 Å. At a charge of −4, with one unpaired electron and 59% of the atoms' spin on two Zr, it has 1 O at 1.56 Å. At a charge of −5, it has 1 O at 1.56 Å.", "At a charge of +1 it can rearrange, but the best such structure that was found misses being stable by 0.53 eV where it comes nearest: it has 3 O at 1.45 to 1.50 Å.", "The defect's own relaxation in DD-RSH-CAM gained 0.05 eV at +3, 0.05 eV at +2, 0.05 eV at +1, 0.06 eV at 0, 0.04 eV at −1, 0.03 eV at −2, 0.04 eV at −3, 0.05 eV at −4 and 0.06 eV at −5.", "The following capture's numbers are only for information, and aren't settled, since one of its two states isn't counted as stable. At a charge of −3 the defect can capture a hole from the valence-band top, which frees 5.29 eV. The atoms then move, by 2.2 amu^½ Å in mass-weighted distance, and give 1.03 eV to phonons, so the emission peaks at 4.26 eV. Of that relaxation, 0.39 eV is the correction for the cell's size, mostly for the ions' polarisation beyond it. The motion and its forces are only those within the cell. By the forces that set off that motion, the phonons' mean energy is 63 meV, and so the Huang–Rhys factor is 16. That makes the band 0.60 eV wide at half its height in the cold, and 0.65 eV at 300 K. The two states' parabolas cross 4.4 eV up, which is the classical barrier to capture without light. Any error in DD-RSH-CAM's gap passes into these energies. This capture is at the level (−2/−3), 5.29 eV above the valence-band top and 1.23 eV below the conduction-band bottom. That isn't among the levels above, since the state at a charge of −2 misses being stable by 0.17 eV where it comes nearest. In that state, with one unpaired electron and 71% of the atoms' spin on one B and two Zr, it has 1 O at 1.46 Å.", "At a charge of −5 the correction for the cell's size is 1.2 eV. It takes the charge as a point, and hasn't been tested here at so high a charge, so what rests on that state is less sure than usual. The search stops at a charge of −5, though the defect may have room for more electrons. So a level may be missing where the Fermi level is high.", "The charge −4 is stable by only 0.02 eV, which is within this method's error, so it may not be stable at all. In the study in r²SCAN, the last electron at a charge of −4 and −5 is bound hardly more deeply, if at all, than one that traps itself in the perfect crystal, which gains 0.37 eV with its self-interaction avoided. So it may belong or pass to the host, and those charges may not be stable."]}, "run_times": ["HSE06 single point, with a search for lower states, in our DFT code, 2 runs (72 to 73 atoms): 610 to 1,116 s each on 8 vCPUs (AMD EPYC, Intel Xeon).", "HSE06 relaxation, with a search for lower states, in our DFT code, 11 runs (72 to 73 atoms): 737 to 4,020 s each on 8 vCPUs (AMD EPYC, Intel Xeon).", "HSE06 band edges of the host in our DFT code (6 atoms): 9 s on 16 vCPUs (AMD EPYC).", "HSE06 relaxation of the host's own cell in our DFT code (6 atoms): 38 s on 8 vCPUs (Intel Xeon).", "HSE06 band edges of the host in our DFT code (6 atoms): 15 s on 8 vCPUs (AMD EPYC).", "DD-RSH-CAM single point, with a search for lower states, in our DFT code, 2 runs (72 to 73 atoms): 1,307 to 1,884 s each on 8 vCPUs (Intel Xeon).", "DD-RSH-CAM relaxation, with a search for lower states, in our DFT code, 11 runs (72 to 73 atoms): 1,367 to 5,628 s each on 8 vCPUs (AMD EPYC, Intel Xeon).", "DD-RSH-CAM band edges of the host in our DFT code (6 atoms): 15 s on 16 vCPUs (AMD EPYC).", "DD-RSH-CAM relaxation of the host's own cell in our DFT code (6 atoms): 37 s on 8 vCPUs (AMD EPYC).", "DD-RSH-CAM band edges of the host in our DFT code (6 atoms): 45 s on 8 vCPUs (Intel Xeon).", "HSE06 single point of a reference in our DFT code (12 atoms): 20 s on 8 vCPUs (AMD EPYC).", "r²SCAN single point, with a search for lower states, in our DFT code, 5 runs (72 to 73 atoms): 140 to 352 s each on 8 vCPUs (Intel Xeon).", "r²SCAN single point of a reference in our DFT code (12 atoms): 4 s on 8 vCPUs (AMD EPYC).", "G₀W₀ of the host in our DFT code (6 atoms): 7 s on 16 vCPUs (AMD EPYC).", "G₀W₀ of a doped supercell in our DFT code, 2 runs (73 atoms): 83 to 187 s each on 16 vCPUs (Intel Xeon)."]}